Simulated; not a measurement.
{"formula": "Rb2TiF6", "space_group": "Fm-3m", "property": "band gap", "method": {"name": "HSE06, without phonons or spin–orbit coupling, but for the values that name the coupling", "program": "dft", "known_error": "We have no test on such crystals, and in our tests on other compounds of early transition metals HSE06 was usually wider than the measured gap, mostly an edge of absorption, by 0.4 to 1.0 eV."}, "structure": {"cell": {"a": 8.574}, "sites": [["Rb", "8c", 0.25, 0.25, 0.25], ["Ti", "4a", 0, 0, 0], ["F", "24e", 0.2182, 0, 0]], "relaxed_in": "r²SCAN", "starting_structure": "a calculated one from the Materials Cloud three-dimensional crystals database, as copied in the data set Massive Atomic Diversity"}, "values": {"band_gap_eV": 7.32, "gap_type": "indirect, but nearly direct", "valence_top_at": "Γ", "conduction_bottom_at": "X", "least_direct_gap_eV": 7.33, "least_direct_gap_at": "X", "band_gap_with_spin_orbit_eV": 7.31}, "ground_state": {"method": "r²SCAN", "program": "dft", "energy_above_hull_meV_per_atom": 19, "band_gap_eV": 5.65, "magnetic_order": "none"}, "notes_on_the_results": {"notes": ["The gap with spin–orbit coupling is HSE06's, less the 0.01 eV that the coupling takes from the gap in r²SCAN on this structure.", "The remaining notes are on the crystal's structure and ground state.", "The crystal lies 19 meV per atom above another structure of this formula, one built by analogy with a form of Rb₂HfF₆, in space group P-3m1."]}, "run_times": {"this_property": ["HSE06 single point with band energies (9 atoms, 3×3×3 k-mesh, bands at 3 k-points): 10 s on 16 vCPUs (AMD EPYC).", "r²SCAN+SOC single point with band energies (9 atoms, 4×4×4 k-mesh, with a search for the band edges over many further k-points): 7 s on 16 vCPUs (AMD EPYC).", "Together these used 4.5 vCPU-minutes.", "Of these, the runs added for a study of the band edges with spin–orbit coupling (methods run: r²SCAN+SOC) used 1.9 vCPU-minutes.", "A calculation may also rest on runs that weren't added for it."]}}